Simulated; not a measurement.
{"material": "amorphous SiO₂/largely crystalline HfO₂ with an oxide layer of 75% Eu and 25% Rb", "family": "dipole layers between amorphous silica and largely crystalline hafnia", "design": {"dopant": "Rb", "codopant": "Eu", "share": 75}, "added_cations_1e14_per_cm2": {"Eu": 5.44, "Rb": 1.81}, "method": "Learned potentials made this structure. NEP89 quenched the two films, and PET-MAD relaxed them, and then, with every mass set to 25 u, melted the middle of the stack at 5000 K, held it at 3200 K for 4.5 ps, cooled it to 1400 K in 9 ps and then to 100 K, and relaxed it. r²SCAN in VASP at 420 eV (PAW, Γ point, dipole correction) then relaxed it for up to 12 steps, towards 0.12 eV/Å. Atoms tagged 0 stayed where the potentials put them, and those tagged 2 moved as one body. A threshold shift is the vacuum step of a blank, which is the same stack with a layer of HfO₂, less this stack's. The learned potential is poor for open 4f shells, so it melted Y in place of Eu, and only the DFT relaxation tells the two apart. There Eu is trivalent, with its 4f electrons held in the core, so their levels are left out of the gap. Our DFT code has no PAW file of Eu, Gd or Yb with 4f in the core, so VASP calculated these cells. The undoped ones are our DFT code's.", "check_against_measurements": "This method missed its check: for six elements, differences between mean shifts were 0.32 V off, where 0.25 was allowed and predicting no change gives 0.44. That supports a large change's direction, and not its size. The other quantities are unchecked. No measured shift was compared for Eu. No measured shift was compared for Rb.", "limits": "There is no silicon channel, gate metal or fixed charge, and the layer was put at the interface by hand. The potentials have no explicit long-range electrostatics. PET-MAD's energies favour large dipoles more than r²SCAN's do, so it probably exaggerates differences between layers. The slab's free faces can set its gap. The melt's height is fixed by an assumed volume for each oxide, which the added thickness mostly repeats.", "note": "This is one small glass. Its step scatters from glass to glass by 0.6 to 1.2 V, depending on the layer, so only the mean of many is a prediction. A state's shares are of its weight inside VASP's PAW spheres, and another division would give other shares.", "zero_of_the_shifts": "The blank only adds HfO₂ to HfO₂, which should shift nothing, yet its vacuum step lies 0.26 ± 0.05 V from that of the stack with no layer, for an unknown cause. So the zero of these shifts is unsure by about that much, and those from the blank were mostly more negative than the measured ones.", "threshold_shift_of_all_cells_V": {"mean": -0.809, "standard_error": 0.083, "cells": 127, "mean_from_the_stack_with_no_layer": -0.547}, "r2SCAN": {"vacuum_step_hafnia_less_silica_eV": 0.115, "slab_gap_eV": 3.839, "highest_filled_state_shares": {"Si": 0.0, "O": 0.9, "Hf": 0.03, "Eu": 0.07, "Rb": 0.0}, "lowest_empty_state_shares": {"Si": 0.39, "O": 0.56, "Hf": 0.0, "Eu": 0.03, "Rb": 0.02}, "threshold_shift_V": -2.137, "largest_force_left_eV_per_angstrom": 0.203, "dopants": {"Eu": {"effective_coordination_number": 5.64, "oxygen_bond_angstrom": 2.319, "share_of_its_oxygens_on_Si": 0.27, "share_of_its_oxygens_on_Hf": 0.73}, "Rb": {"effective_coordination_number": 5.89, "oxygen_bond_angstrom": 3.025, "share_of_its_oxygens_on_Si": 0.67, "share_of_its_oxygens_on_Hf": 0.33}}, "Si_O_Si_bridges": 44, "oxygens_on_one_Si": 8, "O_O_bonds": 0}, "structure_from_the_learned_potentials": {"cell_angstrom": [10.5, 10.5, 29.0], "elements": "Si O Si O Si O Si Si O O O Si O Si O O O Si O O O O Si O Si O O O O Si O O O O O O Si Si Si Si Si O O O O O Si O O O O O O O O O Si O O O Si Si O O O Si O Si O O Si Si O O Hf Hf O O Hf O Hf O O O O Hf Hf O Hf O Hf O O Hf O O O O O Hf O Hf O O O O Hf O O O O Hf O O Hf O O Hf Hf O O Hf O Hf Hf O Hf O O O Hf O O O Hf O O O O O O Hf Hf O O O O Eu O O O Eu Eu O O Rb O Eu Rb Eu O Eu", "tags": "010100001111110111111101100110010010111010000111100000100001010011010010121221122121122112221112211121211111221211112211122212121221221222121222111111111111111111", "positions_angstrom": [[3.743, 9.258, 7.114], [9.377, 2.9, 14.471], [0.996, 9.025, 6.272], [5.837, 2.886, 10.613], [5.669, 6.847, 7.28], [3.729, 0.395, 7.327], [1.188, 6.043, 5.953], [9.689, 3.949, 5.722], [7.748, 9.344, 12.306], [1.919, 5.578, 11.939], [8.692, 5.516, 15.155], [8.712, 1.359, 9.158], [1.865, 8.057, 12.707], [1.782, 4.407, 10.813], [6.398, 7.084, 8.705], [6.179, 4.915, 16.2], [3.573, 1.625, 10.632], [9.681, 6.694, 14.596], [0.526, 4.659, 9.742], [8.81, 0.183, 10.262], [6.882, 2.6, 14.497], [1.56, 3.013, 11.654], [3.985, 4.706, 6.074], [8.744, 1.169, 12.768], [2.878, 2.055, 12.1], [5.349, 4.508, 5.148], [6.988, 3.467, 6.982], [8.552, 2.758, 9.946], [2.224, 0.883, 12.974], [10.188, 5.199, 8.387], [9.614, 4.097, 7.349], [10.367, 9.654, 12.089], [8.946, 6.193, 8.672], [3.477, 3.138, 6.313], [0.907, 7.754, 10.195], [4.702, 2.614, 8.394], [8.143, 2.548, 13.48], [7.775, 7.695, 12.538], [4.334, 2.901, 9.953], [4.295, 1.884, 7.01], [7.32, 3.515, 10.72], [2.595, 9.152, 5.965], [4.532, 5.652, 7.325], [8.241, 4.316, 5.016], [0.747, 9.041, 7.883], [3.272, 4.167, 10.068], [1.97, 6.494, 13.307], [7.712, 7.266, 10.938], [0.701, 6.198, 14.299], [8.18, 1.117, 5.978], [0.695, 7.567, 5.606], [9.844, 1.242, 7.987], [0.072, 10.287, 5.784], [0.232, 5.026, 5.135], [1.964, 9.808, 10.448], [2.716, 5.594, 5.549], [6.854, 4.629, 5.831], [5.634, 1.477, 6.198], [7.288, 1.22, 8.389], [7.795, 3.574, 12.261], [9.772, 1.103, 6.336], [8.924, 10.342, 11.855], [5.046, 8.304, 6.777], [3.22, 8.6, 8.507], [7.132, 4.944, 10.044], [7.603, 6.398, 9.592], [6.85, 6.189, 6.34], [1.707, 8.779, 9.17], [0.929, 5.877, 7.564], [10.278, 2.436, 5.538], [1.123, 8.812, 11.497], [7.044, 1.832, 6.893], [4.383, 1.898, 16.125], [3.004, 3.048, 21.971], [2.719, 2.833, 16.71], [1.756, 6.54, 23.557], [5.859, 4.794, 23.981], [9.429, 6.338, 18.298], [2.901, 9.961, 19.885], [0.609, 4.79, 23.984], [1.756, 3.042, 23.557], [4.116, 1.317, 20.343], [8.254, 3.041, 21.972], [6.863, 8.298, 20.065], [4.137, 3.086, 18.407], [9.668, 8.29, 22.453], [7.006, 3.042, 23.558], [6.778, 3.083, 18.003], [2.872, 3.092, 19.944], [0.611, 8.29, 23.978], [4.418, 8.294, 22.453], [5.533, 10.044, 22.168], [4.147, 4.782, 20.267], [5.484, 4.794, 18.316], [6.783, 9.84, 18.092], [0.611, 1.292, 23.98], [8.253, 6.545, 21.971], [9.505, 1.45, 20.221], [3.262, 6.371, 14.261], [5.453, 8.316, 18.549], [3.052, 4.795, 23.93], [8.06, 6.606, 19.815], [0.282, 6.538, 22.168], [1.047, 1.395, 16.508], [4.183, 8.242, 20.324], [3.586, 4.674, 16.481], [8.133, 9.957, 19.727], [9.35, 8.268, 20.29], [0.284, 3.042, 22.167], [3.002, 10.041, 21.97], [9.403, 3.176, 18.118], [9.668, 4.79, 22.454], [1.58, 6.159, 18.041], [2.232, 3.203, 14.84], [0.116, 1.4, 18.397], [1.7, 1.055, 19.532], [8.303, 1.296, 23.929], [1.755, 10.04, 23.555], [3.252, 6.738, 16.358], [1.713, 8.372, 19.521], [4.151, 6.538, 18.36], [9.669, 1.293, 22.454], [5.86, 1.292, 23.983], [7.004, 6.543, 23.556], [7.99, 3.015, 19.798], [3.053, 8.292, 23.928], [2.743, 6.565, 19.83], [3.052, 1.294, 23.923], [6.859, 4.797, 19.858], [8.3, 4.793, 23.926], [4.418, 4.793, 22.454], [9.372, 4.743, 20.35], [8.304, 8.293, 23.93], [8.252, 10.044, 21.972], [0.22, 4.836, 18.817], [5.532, 3.043, 22.169], [3.003, 6.543, 21.971], [5.861, 8.295, 23.98], [7.004, 1.252, 19.913], [0.28, 10.041, 22.168], [4.997, 7.832, 16.375], [4.42, 1.292, 22.452], [7.006, 10.042, 23.559], [5.532, 6.544, 22.166], [1.598, 4.861, 20.289], [1.474, 3.239, 18.345], [9.408, 7.835, 15.721], [5.457, 1.218, 18.306], [6.649, 7.318, 13.588], [6.74, 6.664, 18.118], [4.095, 9.919, 18.298], [0.787, 1.826, 14.342], [8.035, 3.709, 16.196], [9.674, 10.139, 18.246], [1.971, 8.186, 16.361], [5.364, 9.861, 10.35], [9.218, 7.201, 13.089], [0.238, 8.107, 17.65], [3.776, 9.868, 14.836], [4.742, 3.622, 14.68], [4.057, 2.886, 12.803], [6.971, 6.973, 15.794]]}, "structure_after_r2SCAN": {"cell_angstrom": [10.5, 10.5, 29.0], "elements": "Si O Si O Si O Si Si O O O Si O Si O O O Si O O O O Si O Si O O O O Si O O O O O O Si Si Si Si Si O O O O O Si O O O O O O O O O Si O O O Si Si O O O Si O Si O O Si Si O O Hf Hf O O Hf O Hf O O O O Hf Hf O Hf O Hf O O Hf O O O O O Hf O Hf O O O O Hf O O O O Hf O O Hf O O Hf Hf O O Hf O Hf Hf O Hf O O O Hf O O O Hf O O O O O O Hf Hf O O O O Eu O O O Eu Eu O O Rb O Eu Rb Eu O Eu", "tags": "010100001111110111111101100110010010111010000111100000100001010011010010121221122121122112221112211121211111221211112211122212121221221222121222111111111111111111", "positions_angstrom": [[3.743, 9.258, 7.114], [9.355, 2.901, 14.383], [0.996, 9.025, 6.272], [5.85, 2.856, 10.588], [5.669, 6.847, 7.28], [3.729, 0.395, 7.327], [1.188, 6.043, 5.953], [9.689, 3.949, 5.722], [7.749, 9.374, 12.253], [1.874, 5.518, 11.857], [8.652, 5.562, 14.951], [8.71, 1.36, 9.145], [1.903, 8.038, 12.62], [1.756, 4.329, 10.758], [6.398, 7.084, 8.705], [6.034, 4.971, 16.023], [3.552, 1.54, 10.517], [9.656, 6.729, 14.426], [0.501, 4.621, 9.706], [8.875, 0.17, 10.216], [6.826, 2.596, 14.356], [1.489, 2.901, 11.52], [3.985, 4.706, 6.074], [8.744, 1.198, 12.685], [2.823, 1.972, 11.97], [5.349, 4.508, 5.148], [6.988, 3.467, 6.982], [8.555, 2.764, 9.917], [2.274, 0.729, 12.808], [10.188, 5.199, 8.387], [9.614, 4.097, 7.349], [10.38, 9.696, 12.111], [8.946, 6.193, 8.672], [3.477, 3.138, 6.313], [0.868, 7.775, 10.182], [4.702, 2.614, 8.394], [8.121, 2.574, 13.393], [7.766, 7.723, 12.426], [4.333, 2.859, 9.957], [4.295, 1.884, 7.01], [7.313, 3.523, 10.67], [2.595, 9.152, 5.965], [4.532, 5.652, 7.325], [8.241, 4.316, 5.016], [0.747, 9.041, 7.883], [3.243, 4.111, 10.023], [1.964, 6.462, 13.192], [7.7, 7.32, 10.848], [0.688, 6.235, 14.19], [8.18, 1.117, 5.978], [0.695, 7.567, 5.606], [9.844, 1.242, 7.987], [0.072, 10.287, 5.784], [0.232, 5.026, 5.135], [1.943, 9.825, 10.413], [2.716, 5.594, 5.549], [6.854, 4.629, 5.831], [5.634, 1.477, 6.198], [7.288, 1.22, 8.389], [7.815, 3.629, 12.195], [9.772, 1.103, 6.336], [8.928, 10.358, 11.804], [5.046, 8.304, 6.777], [3.22, 8.6, 8.507], [7.102, 4.949, 9.998], [7.598, 6.396, 9.56], [6.85, 6.189, 6.34], [1.7, 8.774, 9.16], [0.929, 5.877, 7.564], [10.278, 2.436, 5.538], [1.112, 8.84, 11.479], [7.044, 1.832, 6.893], [4.284, 1.953, 15.888], [2.959, 3.056, 21.689], [2.574, 2.801, 16.441], [1.71, 6.548, 23.276], [5.814, 4.802, 23.7], [9.293, 6.269, 17.995], [2.831, 9.975, 19.634], [0.564, 4.798, 23.702], [1.711, 3.05, 23.276], [4.06, 1.326, 20.055], [8.208, 3.049, 21.69], [6.796, 8.31, 19.827], [4.002, 3.155, 18.132], [9.622, 8.298, 22.172], [6.96, 3.05, 23.276], [6.671, 3.157, 17.872], [2.778, 3.081, 19.672], [0.566, 8.298, 23.696], [4.373, 8.302, 22.171], [5.488, 10.052, 21.886], [4.112, 4.784, 20.018], [5.424, 4.82, 18.254], [6.699, 9.783, 17.811], [0.566, 1.3, 23.699], [8.208, 6.553, 21.689], [9.475, 1.487, 19.999], [3.292, 6.306, 14.081], [5.348, 8.318, 18.326], [3.007, 4.804, 23.648], [7.995, 6.612, 19.58], [0.236, 6.546, 21.886], [0.999, 1.274, 16.356], [4.116, 8.255, 20.061], [3.264, 4.663, 16.169], [8.036, 9.94, 19.464], [9.299, 8.253, 19.968], [0.238, 3.05, 21.886], [2.957, 10.049, 21.688], [9.321, 3.159, 17.911], [9.623, 4.798, 22.173], [1.487, 6.18, 17.818], [2.049, 3.027, 14.563], [0.03, 1.412, 18.207], [1.642, 1.069, 19.305], [8.258, 1.304, 23.647], [1.709, 10.048, 23.273], [3.143, 6.715, 16.192], [1.654, 8.379, 19.308], [4.043, 6.512, 18.132], [9.623, 1.301, 22.172], [5.815, 1.3, 23.701], [6.959, 6.551, 23.275], [7.94, 3.012, 19.586], [3.008, 8.3, 23.646], [2.652, 6.577, 19.596], [3.007, 1.302, 23.641], [6.822, 4.806, 19.728], [8.254, 4.801, 23.644], [4.373, 4.802, 22.172], [9.337, 4.758, 20.089], [8.258, 8.301, 23.648], [8.207, 10.052, 21.69], [0.149, 4.834, 18.564], [5.487, 3.051, 21.887], [2.958, 6.551, 21.689], [5.816, 8.303, 23.699], [6.99, 1.236, 19.632], [0.234, 10.049, 21.886], [4.887, 7.833, 16.211], [4.375, 1.3, 22.17], [6.961, 10.051, 23.277], [5.487, 6.552, 21.885], [1.551, 4.857, 20.014], [1.355, 3.224, 18.096], [9.34, 7.918, 15.482], [5.357, 1.231, 18.039], [6.596, 7.348, 13.418], [6.608, 6.629, 17.986], [3.983, 9.894, 18.026], [0.638, 1.518, 14.172], [7.964, 3.773, 16.065], [9.543, 10.192, 18.004], [1.901, 8.186, 16.122], [5.021, 9.578, 10.823], [9.225, 7.213, 12.908], [0.124, 8.137, 17.458], [3.759, 9.904, 14.831], [4.621, 3.749, 14.474], [3.981, 2.902, 12.565], [6.917, 7.048, 15.661]]}, "run_times": ["melt and quench of 2 cells with the learned potential PET-MAD, 64 runs (162 atoms): 2,958 to 5,435 s each on 4 vCPUs (AMD EPYC, Intel Xeon).", "r²SCAN relaxation in VASP, 127 runs (162 atoms): 1,085 to 6,194 s each on 16 vCPUs (AMD EPYC, Intel Xeon).", "HSE06 single point in VASP, 4 runs (162 atoms): 1,265 to 1,934 s each on 16 vCPUs (AMD EPYC, Intel Xeon)."]}